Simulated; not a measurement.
{"formula": "Pt2HfO6", "space_group": "P-31m", "property": "relaxed structure and formation energy", "method": {"name": "r²SCAN", "program": "our DFT code", "known_error": "On oxides and halides in our tests, it missed measured formation enthalpies by 0.07 eV per atom and volumes by 1% on average. Its competing phases and elements may have used one too. Put on one zero, their energies agreed within 0.13 meV per atom in nine of ten, but about one magnetic run in fifty ended in another state."}, "notes": ["A learned potential took the relaxation's first steps, and DFT finished it. No distortion of lower symmetry was looked for, except any that an order of spins or orbitals brings, so the crystal may be unstable against one.", "The values with spin–orbit coupling rest on a further run, with no atom moved. All the others leave it out. In our tests on six compounds, our DFT code and VASP differed by 0.01 eV per atom on average in the coupling's effect on the formation energy.", "The hull is built from a list of measured and predicted phases of these elements, in the same method. Most of those were relaxed by a learned potential and then loosely by DFT, which in a few left the potential's cell as it was.", "In our tests the cohesive energies of 22 transition metals missed by 0.4 eV per atom on average, and a compound carries its elements' errors in proportion.", "The formation energy is relative to fcc Pt, hcp Hf and O₂ molecules.", "Our list of phases has no other structure of this formula, so none was compared.", "In our tests on compounds of Rh, Ir, Pd, Pt or Au with oxygen or a halogen, the gap in r²SCAN was typically 30 to 50% narrower than HSE06's, which may itself be too wide.", "With spin–orbit coupling a gap in r²SCAN is usually too narrow, so it needn't be nearer the real one than the gap without."], "values": {"formation_energy_eV_per_atom": -1.615, "energy_above_hull_meV_per_atom": 69, "cohesive_energy_eV_per_atom": 5.48, "band_gap_eV": 2.04, "gap_is_direct": false, "least_direct_gap_eV": 2.09, "density_g_per_cm3": 10.78, "volume_Å3_per_atom": 11.37, "magnetic_order": "none", "formation_energy_with_spin_orbit_eV_per_atom": -1.636, "band_gap_with_spin_orbit_eV": 1.84, "least_direct_gap_with_spin_orbit_eV": 1.84, "dimensions_of_bonding": 3, "is_polar": false, "nearest_neighbours_Å": {"Pt–O": 2.01, "Hf–O": 2.1}, "neighbours": {"Pt": "6 O at 2.01 Å [PtO₆ octahedron, angles 84 to 95°]", "Hf": "6 O at 2.10 Å [HfO₆ octahedron]", "O": "2 Pt at 2.01 Å and 1 Hf at 2.10 Å"}, "shortest_distances_of_other_pairs_Å": {"Pt–Pt": 2.99, "Pt–Hf": 3.71}, "lowest_mixture_of_other_formulas": [{"formula": "PtO2", "space_group": "Pnnm", "share_of_atoms": 0.667, "formation_energy_eV_per_atom": -0.625, "structure_is_from": "the Materials Project"}, {"formula": "HfO2", "space_group": "P2_1/c", "share_of_atoms": 0.333, "formation_energy_eV_per_atom": -3.802, "structure_is_from": "the Materials Project"}], "energy_above_that_mixture_meV_per_atom": 69}, "structure": {"cell": {"a": 5.187, "c": 4.394}, "sites": [["Pt", "2c", "1/3", "2/3", 0], ["Hf", "1b", 0, 0, 0.5], ["O", "6k", 0.3394, 0, 0.2384]], "relaxed_in": "r²SCAN", "before_relaxation": {"source": "a calculated one from the Alexandria database", "space_group": "P-31m", "cell": {"a": 5.24, "c": 4.425}, "sites": [["Pt", "2c", "1/3", "2/3", 0], ["Hf", "1b", 0, 0, 0.5], ["O", "6k", 0.3381, 0, 0.2402]]}}, "notes_on_the_results": {"notes": ["Through its 6 O, Pt shares edges with 3 Pt, and corners with 6 Hf. Through its 6 O, Hf shares corners with 12 Pt.", "No moments survive from a start with parallel spins.", "The band gap is indirect, from a point near k = (0.46, −0.21, 0.37) to Γ. The least direct gap lies at Γ. Here k is in the reciprocal axes of the conventional cell."]}, "run_times": {"relaxation_and_ground_state": ["The learned potential PET-MAD, first guess at the structure, which DFT may not use (9 atoms): 19 s on 4 vCPUs (AMD EPYC).", "Our DFT code, r²SCAN single point, 3 runs (9 atoms): from 6 s (80 k-points) to 10 s (441 k-points) on 4 vCPUs (AMD EPYC), summing to 24 s.", "Our DFT code, r²SCAN relaxation (9 atoms, 96 k-points, 6 steps): 9 s on 4 vCPUs (AMD EPYC).", "Our DFT code, r²SCAN single point with band energies, 3 runs (9 atoms, 96 k-points): from 7 s (bands at 24 k-points) to 9 s (bands at 81 k-points) on 4 vCPUs (AMD EPYC), summing to 24 s.", "Our DFT code, r²SCAN+SOC single point with band energies (9 atoms, 80 k-points, bands at 10 k-points): 12 s on 4 vCPUs (AMD EPYC).", "Our DFT code, r²SCAN+SOC single point with band energies (9 atoms, 80 k-points, with a search for the band edges over many further k-points): 6 s on 16 vCPUs (AMD EPYC).", "Together these used 7.5 vCPU-minutes."]}}